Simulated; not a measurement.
{"formula": "Cr2B", "space_group": "Fddd", "property": "phonon-limited electrical resistivity", "method": {"name": "An attempt at harmonic phonons and their coupling to the electrons by linear response in r²SCAN, without spin–orbit coupling, and then at the Boltzmann equation, whose result our own script scales to the converged plasma energy", "program": "dft", "known_error": "In our tests it gave 0.35 to 1.6 times the measured resistivities of 37 compounds, and typically 0.85 times."}, "notes": ["Spin fluctuations are left out, and if they are strong here they would add to the resistivity.", "The remaining notes are on the crystal's structure and ground state.", "r²SCAN puts the magnetic metals Cr, Fe and Co too low in energy beside many of their compounds, so one that has been made can seem unstable, most of all where that element is among its competing phases.", "r²SCAN can give a metal moments that are too large, or that the real one lacks, and can choose the wrong order."], "caution": "Some of these results are doubtful; see the notes after them.", "values": {"resistivity_300K_microohm_cm": null}, "structure": {"origin_choice": 2, "cell": {"a": 4.228, "b": 7.338, "c": 14.582}, "sites": [["Cr", "16f", 0.125, 0.2908, 0.125], ["Cr", "16g", 0.125, 0.125, 0.5412], ["B", "16g", 0.125, 0.125, 0.2505]], "relaxed_in": "r²SCAN", "starting_structure": "a calculated one from the Materials Project"}, "ground_state": {"method": "r²SCAN", "program": "dft", "energy_above_hull_meV_per_atom": 58, "magnetic_order": "antiferromagnetic"}, "notes_on_the_results": {"notes": ["No value is given. The ground state has moments, which a run in PBEsol didn't keep, and this calculation is of the crystal without them.", "The run's numbers follow all the same. They may be far off.", "The DFT code relaxed the crystal again in r²SCAN, where its volume is 2.0% smaller. Linear response gave its harmonic phonons and their coupling to the electrons, on a mesh that stands for a supercell 12 Å wide. The electrons' smearing of 0.4 eV, with which the phonons were calculated, can hide a weak charge-density wave. For the sums over the Fermi surface, the phonons and their coupling were interpolated onto a much denser mesh.", "By the Boltzmann equation, phonons give a perfect crystal 83.6 μΩ cm at 300 K, as the inverse of its mean conductivity. It is 84.8 along a, 58.7 along b and 141 along c.", "Carriers, in r²SCAN: a plasma energy of 2.86 eV, 0.83 states per eV per atom at the Fermi level, and a root mean square speed of 0.19 × 10⁶ m/s. The plasma energy is a root mean square over directions. It is 2.78 along a, 3.52 along b and 2.11 along c. The density of states is averaged over much less than 0.1 eV, and a mean over that range differs from it.", "Scattering: λ = 0.71, and λ_tr = 0.74 with each collision counted by how much it turns the current. Half of λ_tr comes from phonons under 31.0 meV. The lifetime, by Drude's formula, is 7.15 fs.", "In μΩ cm, the resistivity is 1207 λ_tr over the square of the plasma energy in eV, times 0.87 for how fully 300 K excites the phonons, and times 0.89 for the rest: the current favours the states that scatter least, and the bands change within kT of the Fermi level. With only the temperature and the phonons' excitation changed, as in Ziman's formula, it rises by 0.423% per K at 300 K, and falls to 5.56 μΩ cm at 77 K, where that formula errs high. Half of the resistivity at 77 K comes from phonons under 27.1 meV.", "The mean free path, weighted by the current, is 1.88 nm. That is so short that a real crystal's resistivity would begin to saturate, below this value. A square wire 8 nm wide along b, the best of three directions at right angles, would have 68.1 μΩ cm, if its walls scatter every electron diffusely. Wires in other directions may differ: in our two tests on cubic metals, they gave up to 7% more in NiAl, and about twice as much in ReO₃.", "By Drude's formula, the resistivity is scaled from the plasma energy on the Fermi surface's mesh to the converged one. The mean free path isn't scaled, and its change with the mesh isn't given. With an eighth of the points on the mesh for the Fermi surface, the resistivity comes out within 1%, and the wire's differs by 1%. The density of states on the mesh for the Fermi surface is 8% above the converged one, so λ is probably about as much too high. The figure that is given for the states at the Fermi level is the converged one, and not the mesh's. The phonons' own mesh wasn't refined. At q = (0, 0, 1), q = (0, 1, 1), q = (0.5, 0.5, 0.5) and q = (0.5, 0.5, 1.5) in the reciprocal axes of the cell that is given, where a distortion would double the primitive cell, the phonons are merely interpolated, so an instability there could be missed.", "The remaining notes are on the crystal's structure and ground state.", "In its magnetic order, a distortion shifts atoms by up to 0.02 Å, which is averaged out in the structure that is given."]}, "run_times": {"this_property": ["r²SCAN single point, 2 runs (12 atoms): 11 s (96 k-points) and 25 s (768 k-points) on 4 vCPUs (AMD EPYC).", "r²SCAN relaxation (12 atoms, 320 k-points, 6 steps): 8 s on 16 vCPUs (AMD EPYC).", "r²SCAN DFPT electron–phonon coupling with its ground state, Boltzmann resistivity and Eliashberg equations (12 atoms, 324 k-points, 12-point q-mesh, 6,144-point fine k- and q-mesh): 3.5 h on 60 vCPUs (Intel Xeon).", "Together these used 213 vCPU-hours."]}}